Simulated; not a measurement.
{"formula": "Ge7Si25", "space_group": "P1", "property": "band gap", "method": {"name": "HSE06, without phonons or spin–orbit coupling, but for the values that name the coupling", "program": "dft", "known_error": "In our tests on 150 semiconductors to which it gave 1 to 4 eV, HSE06 missed the measured gap by 0.3 eV on average, and was up to about 1 eV too narrow in ionic ones."}, "notes": ["HSE06's band edges were sought on its k-mesh, at points where the ground state's bands lie at or near their edges, and where its own levels pointed to a narrower gap. So a place that symmetry doesn't fix is usually taken from those bands, and is only rough.", "Coordinates of k are in the reciprocal axes of the conventional cell."], "values": {"band_gap_eV": 1.08, "gap_type": "indirect", "valence_top_at": "Γ", "conduction_bottom_at": "near k = (0, 0, 0.33)", "least_direct_gap_eV": 1.19, "least_direct_gap_at": "near k = (0.02, 0.02, 0.1)", "band_gap_with_spin_orbit_eV": 1.05}, "structure": {"cell": {"a": 7.762, "b": 8.678, "c": 11.641, "alpha": 72.64, "beta": 89.99, "gamma": 63.43}, "sites": [["Ge", "1a", 0, 0, 0], ["Ge", "1a", 0.0593, 0.3836, 0.7464], ["Ge", "1a", 0.2248, 0.0622, 0.8714], ["Ge", "1a", 0.2858, 0.4427, 0.6184], ["Ge", "1a", 0.4082, 0.192, 0.1218], ["Ge", "1a", 0.4717, 0.5658, 0.8714], ["Ge", "1a", 0.6603, 0.6899, 0.1243], ["Si", "1a", 0.0321, 0.9415, 0.6216], ["Si", "1a", 0.0967, 0.3131, 0.3735], ["Si", "1a", 0.125, 0.759, 0.4949], ["Si", "1a", 0.1604, 0.6853, 0.1262], ["Si", "1a", 0.1873, 0.1282, 0.248], ["Si", "1a", 0.2481, 0.5073, 0.9973], ["Si", "1a", 0.3151, 0.8792, 0.7421], ["Si", "1a", 0.3443, 0.8178, 0.3715], ["Si", "1a", 0.3796, 0.2497, 0.4948], ["Si", "1a", 0.4379, 0.627, 0.2498], ["Si", "1a", 0.5059, 0.0036, 0.9955], ["Si", "1a", 0.5351, 0.9399, 0.6202], ["Si", "1a", 0.5686, 0.3757, 0.7459], ["Si", "1a", 0.5973, 0.315, 0.3726], ["Si", "1a", 0.6262, 0.7543, 0.4951], ["Si", "1a", 0.6923, 0.1286, 0.2484], ["Si", "1a", 0.7194, 0.066, 0.8695], ["Si", "1a", 0.7557, 0.5013, 0.9983], ["Si", "1a", 0.7794, 0.4431, 0.6192], ["Si", "1a", 0.8137, 0.8787, 0.7462], ["Si", "1a", 0.8465, 0.8165, 0.3722], ["Si", "1a", 0.877, 0.2529, 0.4975], ["Si", "1a", 0.9078, 0.1923, 0.1239], ["Si", "1a", 0.9444, 0.6247, 0.2514], ["Si", "1a", 0.9684, 0.5701, 0.8739]], "relaxed_in": "r²SCAN", "starting_structure": "a calculated one from the Open Quantum Materials Database"}, "ground_state": {"method": "r²SCAN", "program": "dft", "energy_above_hull_meV_per_atom": 6, "band_gap_eV": 0.73, "magnetic_order": "none"}, "notes_on_the_results": {"notes": ["At their nearest, the two edges' k-points lie 0.19 Å⁻¹ apart.", "The gap with spin–orbit coupling is HSE06's, less the 0.03 eV that the coupling takes from the gap in r²SCAN on this structure."]}, "run_times": {"this_property": ["HSE06 single point with band energies (32 atoms, 18 k-points, bands at 6 k-points): 61 s on 32 vCPUs (AMD EPYC).", "r²SCAN+SOC single point with band energies (32 atoms, 24 k-points, with a search for the band edges over many further k-points): 3.0 min on 16 vCPUs (AMD EPYC).", "Together these used 80 vCPU-minutes.", "Of these, the runs added for a study of the band edges with spin–orbit coupling (methods run: r²SCAN+SOC) used 48 vCPU-minutes.", "A calculation may also rest on runs that weren't added for it."]}}